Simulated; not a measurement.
{"material": "RhTe₂ on 3C-SiC(110)", "family": "contacts to silicon carbide", "design": {"semiconductor": "3C-SiC", "face": "(110)", "contact": "RhTe2"}, "name": "RhTe₂ on 3C-SiC(110)", "semiconductor": "3C-SiC", "semiconductor_face": "(110)", "contact": "RhTe2", "contact_structure": "relaxed from COD 1538719", "contact_space_group": "P-3m1", "spin": "none, so any magnetic order is left out", "terminating_element": null, "segregated_element": null, "method": "Periodic cells of alternating semiconductor and contact, each with two interfaces and its own orientation of the contact, which takes the strain. The learned potential PET-MAD chose each cell's endings and arrangement. Our DFT code then relaxed all but the semiconductor's middle in r²SCAN (PAW, 480 eV). A barrier joins r²SCAN's Fermi level to the bulk's HSE06 band edges through the electrostatic potential in that middle, with spin–orbit coupling in the valence edge. It and the interface energy are means of the cell's two interfaces. The interface energy is against the bulk semiconductor and the strained contact, whose strain energy is the learned potential's, at the chemical potentials given, which are in the middle of any range that is left free, and against the pure element for any added atoms. That with no reservoir has each cell at the potentials that favour it least, of those that the two crystals allow. A relaxation has settled once its forces are under 0.12 eV/Å and the next step promises under 0.03 eV, or once they are under 0.35 eV/Å and two steps have gained under 0.03 eV.", "check_against_measurements": {"summary": "This method failed its comparison with measurements on such contacts. Against 8 published barriers of cleanly laid or reacted contacts on bare 6H-SiC, it was 0.39 eV off (root mean square), and 0.18 eV too high on average. Seven more, on oxygen-covered 3C-SiC, were 0.71 eV too low. Over all 15, the difference between two contacts was 0.51 eV off, which is worse than the 0.41 eV of predicting none, and had the right sign in only 12 of 23 pairs that differ by 0.2 eV or more. Most compounds, and interface energies, are unchecked. The calculated gaps are 0.11 to 0.14 eV under the measured ones in Hara's thesis (Kyoto University). So these values are this method's, and aren't known to be a real contact's.", "properties": {}}, "notes": ["with one cell, the barrier is that of the arrangement found, and another search could give a different one", "every interface is clean and at 0 K; the search lets the outer 3 to 4 Å of each crystal mix, which for a reactive metal can take up most or all of the contact, as that may be only 11 Å thick", "the search is short and can miss the lowest arrangement, and the barriers have no image lowering or band bending", "the k-mesh is shifted to leave out the zone's centre, so states at a band's very edge aren't sampled; a negative barrier means that the Fermi level lies in the band, and its size is rough", "VASP supplied the band edges' small steps from the k-mesh to the true extrema, and the spin–orbit shift"], "electron_barrier_eV": 0.71, "hole_barrier_eV": 1.51, "hse06_band_gap_eV": 2.22, "interface_energy_J_per_m2": 1.85, "interface_energy_with_no_reservoir_J_per_m2": 2.72, "values_are": "means over the cells", "cells_without_a_result": 0, "barrier_standard_error_eV": 0.27, "barrier_standard_error_is": "from the 0.27 eV by which such a contact's cells usually scatter", "chemical_potentials_against_the_elements_eV": {"Si": -0.36, "C": -0.36, "Rh": -0.65, "Te": -0.33}, "cells": [{"contact_face": "(10-10)", "contact_strains_percent": [-3.5, -4.2], "area_angstrom2": 40.2, "formula": "C38Rh10Si43Te12", "electron_barrier_eV": 0.71, "hole_barrier_eV": 1.51, "interface_energy_J_per_m2": 1.85, "rough_electron_barriers_at_the_semiconductors_upper_and_lower_faces_from_the_field_in_its_middle_eV": [0.77, 0.65], "k_mesh": [6, 4, 1], "largest_force_eV_per_angstrom": 0.117, "relaxation_settled": true, "thickest_mixed_layer_angstrom": 0.2, "contact_atoms": 22, "contact_atoms_over_3.6_angstrom_from_the_semiconductors": 11, "structure_from_the_learned_potential": {"lattice_angstrom": [[3.079, 4.354, 0.0], [-6.157, 4.354, 0.0], [-0.146, 0.093, 34.018]], "species": ["Te", "Te", "Rh", "Rh", "Rh", "Si", "Si", "Si", "C", "Si", "Si", "Si", "C", "C", "C", "C", "C", "Si", "Si", "Si", "Si", "C", "Si", "C", "Si", "C", "Si", "C", "Si", "C", "Si", "C", "Si", "C", "Si", "C", "Si", "C", "Si", "C", "Si", "C", "Si", "C", "Si", "C", "Si", "C", "Si", "C", "Si", "C", "Si", "C", "Si", "C", "Si", "C", "Si", "C", "Si", "C", "Si", "C", "Si", "C", "Si", "C", "Si", "C", "C", "Si", "Si", "C", "C", "Si", "C", "C", "Si", "Si", "C", "Si", "Si", "Si", "C", "Rh", "Si", "Rh", "Rh", "Te", "Te", "Te", "Te", "Rh", "Rh", "Te", "Te", "Te", "Te", "Rh", "Rh", "Te", "Te"], "cartesian_positions_angstrom": [[-0.304, 2.282, -12.776], [-3.583, 4.375, -12.741], [-1.188, 4.462, -11.649], [-4.788, 5.818, -10.758], [-1.626, 1.353, -10.678], [0.332, 3.735, -10.136], [2.931, 4.086, -10.111], [-2.766, 4.704, -9.864], [-3.091, 3.29, -8.544], [-1.59, 6.504, -8.504], [-1.556, 2.172, -8.5], [-4.605, 6.499, -8.47], [-3.088, 7.625, -8.428], [0.002, 3.225, -8.38], [-1.549, 1.089, -6.942], [-4.609, 5.42, -6.929], [-1.538, 5.444, -6.929], [-3.078, 4.338, -6.94], [-0.002, 4.36, -6.921], [-0.002, 0.012, -6.925], [-1.541, 6.533, -5.39], [-3.077, 3.261, -5.393], [-4.617, 6.531, -5.39], [-3.081, 7.623, -5.389], [-1.538, 2.177, -5.393], [0.0, 3.266, -5.384], [-3.079, 4.354, -3.848], [-1.539, 5.442, -3.848], [-6.157, 4.354, -3.848], [-4.618, 5.442, -3.848], [0.0, 4.354, -3.848], [-1.539, 1.088, -3.848], [-1.539, 6.531, -2.309], [-3.079, 3.265, -2.309], [-4.618, 6.531, -2.309], [-3.079, 7.619, -2.309], [-1.539, 2.177, -2.309], [0.0, 3.265, -2.309], [-3.079, 4.354, -0.77], [-1.539, 5.442, -0.77], [-6.157, 4.354, -0.77], [-4.618, 5.442, -0.77], [0.0, 4.354, -0.77], [-1.539, 1.088, -0.77], [-1.539, 6.531, 0.77], [-3.079, 3.265, 0.77], [-4.618, 6.531, 0.77], [-3.079, 7.619, 0.77], [-1.539, 2.177, 0.77], [0.0, 3.265, 0.77], [-3.079, 4.354, 2.309], [-1.539, 5.442, 2.309], [-6.157, 4.354, 2.309], [-4.618, 5.442, 2.309], [0.0, 4.354, 2.309], [-1.539, 1.088, 2.309], [-1.539, 6.531, 3.848], [-3.079, 3.265, 3.848], [-4.618, 6.531, 3.848], [-3.079, 7.619, 3.848], [-1.539, 2.177, 3.848], [0.0, 3.265, 3.848], [-3.084, 4.346, 5.396], [-1.543, 5.432, 5.397], [-6.148, 4.365, 5.368], [-4.613, 5.451, 5.368], [-0.004, 4.348, 5.422], [-1.54, 1.086, 5.395], [1.558, 2.209, 6.885], [-3.059, 7.638, 6.894], [-3.088, 3.248, 6.932], [-1.56, 2.168, 6.95], [-1.535, 6.504, 6.949], [-0.006, 3.252, 6.989], [-4.564, 5.471, 8.368], [0.019, 0.09, 8.378], [1.503, 5.44, 8.488], [-1.543, 5.379, 8.51], [-3.095, 4.303, 8.5], [0.004, 4.269, 8.644], [-2.974, 7.757, 9.876], [-4.357, 6.506, 9.905], [-1.617, 6.532, 9.988], [-1.732, 2.12, 10.087], [-3.192, 3.269, 10.077], [0.092, 3.104, 10.987], [-5.709, 4.702, 11.218], [-3.412, 5.012, 11.507], [1.553, 5.296, 12.128], [-0.992, 4.925, 12.681], [-4.058, 7.184, 12.98], [-4.041, 3.989, 14.151], [-0.986, 1.832, 14.46], [-4.716, 6.28, 15.327], [-1.645, 4.187, 15.268], [-2.312, 6.443, 16.441], [0.729, 4.257, 16.408], [-5.342, 5.402, 17.816], [-2.254, 3.31, 17.743], [0.149, 3.386, 18.874], [-2.956, 5.579, 18.925], [-3.594, 7.924, 19.82], [-0.562, 5.672, 20.042]]}, "structure_relaxed_in_r2scan": {"lattice_angstrom": [[3.079, 4.354, 0.0], [-6.157, 4.354, 0.0], [-0.207, 0.091, 33.958]], "species": ["Te", "Te", "Rh", "Rh", "Rh", "Si", "Si", "Si", "C", "Si", "Si", "Si", "C", "C", "C", "C", "C", "Si", "Si", "Si", "Si", "C", "Si", "C", "Si", "C", "Si", "C", "Si", "C", "Si", "C", "Si", "C", "Si", "C", "Si", "C", "Si", "C", "Si", "C", "Si", "C", "Si", "C", "Si", "C", "Si", "C", "Si", "C", "Si", "C", "Si", "C", "Si", "C", "Si", "C", "Si", "C", "Si", "C", "Si", "C", "Si", "C", "Si", "C", "C", "Si", "Si", "C", "C", "Si", "C", "C", "Si", "Si", "C", "Si", "Si", "Si", "C", "Rh", "Si", "Rh", "Rh", "Te", "Te", "Te", "Te", "Rh", "Rh", "Te", "Te", "Te", "Te", "Rh", "Rh", "Te", "Te"], "cartesian_positions_angstrom": [[-0.289, 2.287, -12.766], [-3.589, 4.31, -12.726], [-1.192, 4.486, -11.657], [-4.757, 5.809, -10.765], [-1.646, 1.32, -10.686], [0.337, 3.703, -10.148], [2.964, 4.142, -10.078], [-2.768, 4.698, -9.858], [-3.087, 3.287, -8.542], [-1.589, 6.515, -8.477], [-1.558, 2.167, -8.508], [-4.606, 6.503, -8.471], [-3.086, 7.634, -8.427], [-0.002, 3.218, -8.386], [-1.552, 1.088, -6.946], [-4.604, 5.424, -6.929], [-1.54, 5.442, -6.917], [-3.08, 4.335, -6.928], [-0.004, 4.358, -6.92], [-0.0, 0.02, -6.917], [-1.544, 6.533, -5.383], [-3.078, 3.258, -5.391], [-4.616, 6.534, -5.391], [-3.081, 7.624, -5.388], [-1.539, 2.176, -5.394], [-0.001, 3.264, -5.386], [-3.079, 4.354, -3.848], [-1.539, 5.442, -3.848], [-6.157, 4.354, -3.848], [-4.618, 5.442, -3.848], [0.0, 4.354, -3.848], [-1.539, 1.088, -3.848], [-1.539, 6.531, -2.309], [-3.079, 3.265, -2.309], [-4.618, 6.531, -2.309], [-3.079, 7.619, -2.309], [-1.539, 2.177, -2.309], [0.0, 3.265, -2.309], [-3.079, 4.354, -0.77], [-1.539, 5.442, -0.77], [-6.157, 4.354, -0.77], [-4.618, 5.442, -0.77], [0.0, 4.354, -0.77], [-1.539, 1.088, -0.77], [-1.539, 6.531, 0.77], [-3.079, 3.265, 0.77], [-4.618, 6.531, 0.77], [-3.079, 7.619, 0.77], [-1.539, 2.177, 0.77], [0.0, 3.265, 0.77], [-3.079, 4.354, 2.309], [-1.539, 5.442, 2.309], [-6.157, 4.354, 2.309], [-4.618, 5.442, 2.309], [0.0, 4.354, 2.309], [-1.539, 1.088, 2.309], [-1.539, 6.531, 3.848], [-3.079, 3.265, 3.848], [-4.618, 6.531, 3.848], [-3.079, 7.619, 3.848], [-1.539, 2.177, 3.848], [0.0, 3.265, 3.848], [-3.081, 4.348, 5.391], [-1.541, 5.432, 5.398], [-6.147, 4.362, 5.368], [-4.612, 5.449, 5.369], [-0.001, 4.347, 5.419], [-1.538, 1.084, 5.395], [1.556, 2.203, 6.886], [-3.06, 7.634, 6.898], [-3.08, 3.248, 6.93], [-1.551, 2.167, 6.942], [-1.529, 6.51, 6.94], [-0.003, 3.252, 6.984], [-4.565, 5.469, 8.375], [0.022, 0.078, 8.379], [1.513, 5.442, 8.49], [-1.537, 5.379, 8.508], [-3.094, 4.31, 8.489], [0.008, 4.272, 8.627], [-2.99, 7.737, 9.888], [-4.373, 6.484, 9.925], [-1.607, 6.546, 9.963], [-1.716, 2.125, 10.073], [-3.185, 3.27, 10.067], [0.083, 3.098, 11.01], [-5.718, 4.671, 11.224], [-3.428, 4.951, 11.516], [1.547, 5.286, 12.137], [-1.005, 5.002, 12.631], [-4.062, 7.168, 12.992], [-4.053, 4.015, 14.202], [-0.96, 1.898, 14.417], [-4.726, 6.317, 15.35], [-1.633, 4.22, 15.256], [-2.319, 6.464, 16.442], [0.744, 4.296, 16.411], [-5.343, 5.444, 17.802], [-2.254, 3.322, 17.738], [0.135, 3.392, 18.88], [-2.968, 5.567, 18.928], [-3.617, 7.896, 19.838], [-0.563, 5.698, 19.97]]}}], "notes_on_the_results": {"notes": ["the search could add or remove atoms at the chemical potentials given, as if from a reservoir, and the interface energy includes what that gained; had the two crystals been their only source, with pure elements left over, the same cells would give 2.72 J/m², or less if those elements reacted in turn"]}, "run_times": ["structure search with the learned potential PET-MAD (103 atoms): 599 s on 16 vCPUs (AMD EPYC).", "r²SCAN relaxation in our DFT code (103 atoms): 62 s on 16 vCPUs (Intel Xeon).", "r²SCAN single point in our DFT code (103 atoms): 400 s on 16 vCPUs (Intel Xeon)."]}